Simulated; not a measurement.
{"formula": "C6H9N3S3", "space_group": "P6_3/m", "property": "spin–orbit splittings at the band edges", "method": {"name": "r²SCAN with spin–orbit coupling", "program": "dft", "known_error": "In our tests on 11 semiconductors with no atom heavier than tellurium, r²SCAN's split-off energies were typically 5% under the measured ones (in Carrier and Wei, arXiv:cond-mat/0403409), while its gaps are usually too narrow, and its spin splittings have had only one test against measurement (Sakano et al., arXiv:1205.3005)."}, "notes": ["The bands, and so the gap, were made self-consistent with spin–orbit coupling, with no atom moved.", "The crystal has an inversion, which with time reversal keeps every level twofold, so no band's spins are split.", "The remaining notes are on the crystal's structure and ground state.", "In a crystal of molecules, the gap in r²SCAN+rVV10 was typically 35 to 45% narrower than by G₀W₀ in our tests."], "values": {"r²SCAN_gap_without_the_coupling_eV": 3.22, "r²SCAN_gap_with_the_coupling_eV": 3.22, "valence_top_at": "M", "conduction_bottom_at": "M", "valence_spin_splitting_meV": 0, "valence_spin_splitting_coefficient_α_eV_Å": 0, "conduction_spin_splitting_meV": 0, "conduction_spin_splitting_coefficient_α_eV_Å": 0}, "structure": {"cell": {"a": 8.728, "c": 6.669}, "sites": [["C", "6h", 0.0462, 0.1659, 0.25], ["C", "6h", 0.4786, 0.0817, 0.25], ["H", "6h", 0.464, 0.4188, 0.25], ["H", "12i", 0.1577, 0.6682, 0.6159], ["N", "6h", 0.1767, 0.1263, 0.25], ["S", "6h", 0.1217, 0.392, 0.25]], "relaxed_in": "r²SCAN+rVV10", "starting_structure": "a measured one from the Crystallography Open Database"}, "ground_state": {"method": "r²SCAN+rVV10", "program": "dft", "energy_above_hull_meV_per_atom": 180, "magnetic_order": "none"}, "notes_on_the_results": {"notes": ["Without the coupling, the valence edge at M has three levels within 105 meV. With it, the second pair of levels there lies 85 meV lower than the first, and the third 105 meV lower. The closest fit to one threefold level has a split-off energy of under 1 meV. That doesn't count as a value, since unrelated levels can fit so small an energy by chance.", "Without the coupling, the conduction edge isn't a threefold level that lies clear of the other bands, so it gets no split-off energy.", "The remaining notes are on the crystal's structure and ground state.", "Its volume ends 8% smaller than in the measured structure from which it began. The calculation leaves out thermal and zero-point expansion."]}, "run_times": {"this_property": ["r²SCAN single point (42 atoms, 36 k-points): 9 s on 4 vCPUs (AMD EPYC).", "r²SCAN single point (42 atoms, 150 k-points): 8 s on 16 vCPUs (AMD EPYC).", "r²SCAN single point with band energies, 2 runs (42 atoms, 36 k-points): 8 s (bands at 23 k-points) and 12 s (bands at 48 k-points) on 16 vCPUs (AMD EPYC).", "r²SCAN+SOC single point with band energies (42 atoms, 36 k-points, with a search for the band edges over many further k-points): 17 s on 16 vCPUs (AMD EPYC).", "Together these used 13 vCPU-minutes."]}}